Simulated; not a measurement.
{"formula": "Sr3La4O9", "space_group": "Cc", "property": "surface energy and band edges", "of": {"face": "(0 0 1)", "terminations": ["half a plane of Sr, with O at 0.59 Å beneath it as cut", "half a plane of Sr, with O at 0.33 Å, Sr at 0.66 Å and O at 1.20 Å beneath it as cut"]}, "method": {"name": "r²SCAN on a slab", "program": "dft"}, "notes": ["The cut leaves half of one plane on each side, and a face that ends in a whole plane can have very different values.", "The cut breaks 17.5 Sr–O (2.51 to 2.80 Å) and 7.0 La–O (2.46 to 2.50 Å) bonds per nm², for the two new faces together.", "The slab's two sides differ, so its energy and stress are their means, and any pair of numbers is in the order of the terminations.", "The slab is bare and stoichiometric. A learned potential (PET-OMat) chose its cut.", "The remaining notes are on the crystal's structure and ground state.", "The gap in r²SCAN is typically 20 to 30% too narrow, by our tests."], "caution": "Some of these results are doubtful; see the notes after them.", "structure": {"cell": {"a": 11.781, "b": 7.293, "c": 13.427, "beta": 115.21}, "sites": [["Sr", "4a", 0, 0.0652, 0], ["Sr", "4a", 0.0964, 0.1603, 0.276], ["Sr", "4a", 0.1809, 0.4188, 0.9453], ["La", "4a", 0.0961, 0.3593, 0.6592], ["La", "4a", 0.3056, 0.1249, 0.5674], ["La", "4a", 0.3541, 0.3124, 0.225], ["La", "4a", 0.376, 0.1292, 0.863], ["O", "4a", 0.0643, 0.1377, 0.847], ["O", "4a", 0.0927, 0.2656, 0.4725], ["O", "4a", 0.1281, 0.3467, 0.1071], ["O", "4a", 0.1983, 0.0576, 0.682], ["O", "4a", 0.2924, 0.4299, 0.8196], ["O", "4a", 0.3316, 0.1756, 0.3971], ["O", "4a", 0.3696, 0.1863, 0.0443], ["O", "4a", 0.3823, 0.4195, 0.622], ["O", "4a", 0.481, 0.0244, 0.7516]], "relaxed_in": "r²SCAN", "starting_structure": "a calculated one from the Materials Project", "slab": {"atoms": 128, "thickness_A": 24.3, "surface_cell": {"a": 6.93, "b": 12.42, "gamma": 93.5}}}, "values": {"mean_surface_energy_J_per_m2": null, "ionisation_energy_eV": null, "electron_affinity_eV": null}, "ground_state": {"method": "r²SCAN", "program": "dft", "energy_above_hull_meV_per_atom": 38, "magnetic_order": "none"}, "notes_on_the_results": {"notes": ["As cut, the slab has an electric field inside, from a polar cut or from charge that passes between its sides, and it wasn't relaxed. Another termination of this face needn't have one. Such a field tilts a slab's levels, and makes its energy depend on its thickness. So its figures are unreliable, and none is given as a value."], "on_the_method": {"known_error": "None applies, since it gives no value."}}, "run_times": {"this_property": ["The learned potential PET-OMat, first guess at the structure, which DFT may not use (32 atoms): 9 s on 4 vCPUs (AMD EPYC).", "The learned potential PET-OMat, screening and relaxations of candidate slabs, 6 runs: from 64 s (at most 128 atoms, 1 face) to 8.4 min (at most 128 atoms, 17 faces) on 16 vCPUs, summing to 21 min.", "r²SCAN single point, 31 runs: from 17 s (64 atoms, 12 k-points) to 13 min (128 atoms, 40 k-points, cell with vacuum) on 16 vCPUs, summing to 2.1 h.", "r²SCAN single point, 5 runs (32 atoms): from 23 s (24 k-points) to 71 s (30 k-points) on 4 vCPUs, summing to 3.0 min.", "r²SCAN single point, 3 runs (cell with vacuum): from 8.9 min (128 atoms, 40 k-points) to 17 min (192 atoms, 24 k-points) on 32 vCPUs (Intel Xeon), summing to 42 min.", "r²SCAN relaxation in a fixed cell, 6 runs (cell with vacuum): from 82 s (96 atoms, 3 k-points, 7 steps) to 5.7 min (160 atoms, 3 k-points, 8 steps) on 16 vCPUs (Intel Xeon), summing to 21 min.", "r²SCAN single point with band energies, 3 runs (bands at 17 k-points, cell with vacuum): from 9.2 min (160 atoms, 6 k-points) to 12 min (128 atoms, 15 k-points) on 16 vCPUs (Intel Xeon), summing to 32 min.", "r²SCAN single point with band energies (32 atoms, 15 k-points, bands at 1 k-point): 20 s on 4 vCPUs (Intel Xeon).", "HSE06 single point with band energies (32 atoms, 15 k-points, bands at 1 k-point): 32 s on 16 vCPUs (Intel Xeon).", "HSE06 single point, 2 runs (cell with vacuum): 3.6 min (96 atoms, 2 k-points) and 4.8 min (64 atoms, 6 k-points) on 16 vCPUs (Intel Xeon).", "Together these used 78 vCPU-hours.", "These runs were for 11 cuts of its faces together."]}}